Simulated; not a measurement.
{"material": "amorphous SiO₂/largely crystalline HfO₂ with an oxide layer of 75% Y and 25% Ti", "family": "dipole layers between amorphous silica and largely crystalline hafnia", "design": {"dopant": "Ti", "codopant": "Y", "share": 75}, "added_cations_1e14_per_cm2": {"Ti": 1.81, "Y": 5.44}, "method": "Learned potentials made this structure. NEP89 quenched the two films, and PET-MAD relaxed them, and then, with every mass set to 25 u, melted the middle of the stack at 5000 K, held it at 3200 K for 4.5 ps, cooled it to 1400 K in 9 ps and then to 100 K, and relaxed it. r²SCAN at 500 eV (PAW, Γ point, dipole correction) then relaxed it for up to 12 steps, towards 0.12 eV/Å. Atoms tagged 0 stayed where the potentials put them, and those tagged 2 moved as one body. The undoped stacks' and crystalline oxides' values were calculated beforehand in the DFT code, with the same PAW files. A threshold shift is the vacuum step of a blank, which is the same stack with a layer of HfO₂, less this stack's.", "check_against_measurements": "This method missed its check: for six elements, differences between mean shifts were 0.32 V off, where 0.25 was allowed and predicting no change gives 0.44. That supports a large change's direction, and not its size. The other quantities are unchecked. Measured with Ti alone, in other stacks: about +0.25 V for 1 nm of its oxide (Maeng et al., Applied Physics Letters 96, 082905, 2010). Measured with Y alone, in other stacks: −0.14 V for 0.1 nm of its oxide, and −0.22 V for 0.7 nm (Zheng et al., IEEE Transactions on Electron Devices, 2022).", "limits": "There is no silicon channel, gate metal or fixed charge, and the layer was put at the interface by hand. The potentials have no explicit long-range electrostatics. PET-MAD's energies favour large dipoles more than r²SCAN's do, so it probably exaggerates differences between layers. The slab's free faces can set its gap. The melt's height is fixed by an assumed volume for each oxide, which the added thickness mostly repeats.", "note": "This is one small glass. Its step scatters from glass to glass by 0.6 to 1.2 V, depending on the layer, so only the mean of many is a prediction. A state's shares are as the DFT code divides it among the atoms, and another division would give other shares.", "zero_of_the_shifts": "The blank only adds HfO₂ to HfO₂, which should shift nothing, yet its vacuum step lies 0.26 ± 0.05 V from that of the stack with no layer, for an unknown cause. So the zero of these shifts is unsure by about that much, and those from the blank were mostly more negative than the measured ones. This layer's mean shift is negative from the blank and positive from the stack with no layer, so the calculation doesn't show which way it moves a threshold.", "threshold_shift_of_all_cells_V": {"mean": -0.217, "standard_error": 0.07, "cells": 128, "mean_from_the_stack_with_no_layer": 0.047}, "r2SCAN": {"vacuum_step_hafnia_less_silica_eV": -0.856, "slab_gap_eV": 3.538, "highest_filled_state_shares": {"O": 0.95, "Si": 0.04, "Hf": 0.0, "Y": 0.01, "Ti": 0.0}, "lowest_empty_state_shares": {"O": 0.24, "Si": 0.01, "Hf": 0.04, "Y": 0.05, "Ti": 0.66}, "threshold_shift_V": 0.402, "largest_force_left_eV_per_angstrom": 0.056, "dopants": {"Ti": {"effective_coordination_number": 4.21, "oxygen_bond_angstrom": 1.846, "share_of_its_oxygens_on_Si": 0.44, "share_of_its_oxygens_on_Hf": 0.33}, "Y": {"effective_coordination_number": 5.0, "oxygen_bond_angstrom": 2.264, "share_of_its_oxygens_on_Si": 0.67, "share_of_its_oxygens_on_Hf": 0.4}}, "Si_O_Si_bridges": 38, "oxygens_on_one_Si": 20, "O_O_bonds": 0}, "structure_from_the_learned_potentials": {"cell_angstrom": [10.5, 10.5, 30.0], "elements": "O O Si Si Si O O O Si O O Si O O Si O Si O Si Si O O O O O Si O Si O O O O Si O Si Si O O Si O O O O Si O O O O O O Si O O Si O O O O O O Si O Si O Si Si O O O Si Si O O O O O O O Hf O O Hf O Hf O Hf Hf O Hf O Hf Hf O O Hf O O O Hf O O O O O O Hf O O Hf O O Hf O O Hf O Hf O Hf O Hf Hf Hf O Hf O Hf O O O Hf O O O O O O O O O Hf O O Hf O O O Y Y Y O Ti O O Y O O O O Y Ti O O O Y", "tags": "111000111001100110111010000111100000001000100111101011110011111010111000221111211121221112211211222122211221112111112111122122111212121122111112111111111111111111111", "positions_angstrom": [[6.364, 8.682, 10.226], [1.664, 10.122, 13.98], [5.39, 3.443, 12.213], [5.177, 0.056, 7.146], [10.236, 8.836, 7.532], [8.065, 0.122, 8.845], [6.211, 4.726, 12.782], [0.066, 1.518, 15.219], [5.625, 0.539, 12.696], [1.141, 4.42, 7.926], [4.697, 5.555, 5.966], [2.19, 3.238, 12.093], [9.647, 5.788, 13.64], [2.021, 5.082, 5.561], [1.091, 3.98, 6.359], [5.39, 6.192, 10.387], [6.688, 7.148, 10.465], [6.965, 6.523, 7.109], [9.379, 0.055, 9.799], [4.86, 4.792, 9.743], [1.232, 6.397, 9.708], [5.476, 10.496, 8.709], [7.952, 6.743, 9.531], [4.266, 1.364, 6.747], [8.49, 2.088, 7.116], [3.159, 6.142, 6.091], [2.283, 10.496, 5.776], [5.058, 9.653, 10.033], [1.498, 6.997, 17.964], [1.894, 2.639, 10.628], [7.094, 7.102, 12.083], [9.384, 10.019, 6.736], [2.674, 8.983, 6.289], [4.204, 9.258, 6.867], [2.622, 1.268, 6.759], [8.585, 3.684, 6.773], [8.774, 4.814, 7.953], [2.877, 6.382, 7.678], [1.453, 1.265, 9.813], [6.706, 0.15, 6.54], [2.934, 7.616, 5.407], [1.292, 8.655, 7.121], [6.647, 9.917, 13.155], [8.154, 0.487, 7.267], [1.854, 2.555, 6.181], [9.067, 10.239, 11.3], [3.262, 4.736, 9.622], [1.656, 2.269, 13.284], [5.445, 3.557, 10.603], [9.471, 7.399, 7.339], [8.593, 5.436, 14.805], [7.084, 4.106, 6.182], [0.945, 4.538, 18.309], [9.739, 0.173, 15.891], [5.037, 0.263, 11.216], [3.746, 8.74, 10.102], [10.009, 3.853, 5.926], [5.543, 4.683, 8.329], [1.594, 4.711, 12.464], [10.334, 1.346, 9.505], [1.764, 5.503, 17.261], [7.301, 6.421, 14.494], [1.498, 1.129, 14.414], [2.164, 1.002, 8.319], [6.228, 6.275, 13.253], [2.068, 5.464, 8.742], [3.765, 3.549, 12.486], [1.707, 0.031, 10.76], [6.125, 2.108, 12.738], [8.352, 6.4, 7.972], [6.032, 5.204, 6.856], [10.206, 9.215, 9.113], [9.402, 3.234, 22.948], [1.897, 10.094, 22.329], [9.535, 1.549, 20.848], [9.195, 6.83, 18.728], [8.558, 8.718, 17.179], [2.531, 1.438, 15.706], [3.339, 8.495, 22.778], [0.576, 8.198, 20.248], [10.21, 4.721, 20.774], [8.79, 1.495, 18.937], [9.981, 8.578, 24.593], [5.91, 3.69, 21.743], [1.927, 1.499, 24.254], [3.108, 1.458, 22.591], [10.341, 8.541, 18.272], [7.698, 4.356, 21.066], [4.778, 1.931, 19.004], [4.156, 3.276, 22.744], [8.714, 1.315, 22.743], [0.578, 10.387, 20.674], [2.789, 2.519, 18.846], [6.838, 4.65, 23.489], [5.888, 10.42, 21.706], [5.248, 3.787, 19.837], [9.793, 6.928, 22.707], [7.24, 7.641, 24.519], [5.964, 6.514, 23.568], [1.737, 1.564, 20.961], [9.908, 10.069, 22.453], [1.532, 3.45, 22.455], [2.008, 8.546, 24.408], [6.838, 1.862, 22.025], [4.752, 6.763, 13.658], [0.654, 6.821, 24.168], [1.751, 6.71, 22.469], [4.532, 1.239, 20.895], [5.56, 7.351, 20.443], [5.023, 5.654, 21.778], [1.92, 4.925, 24.477], [1.983, 0.953, 17.76], [0.445, 10.012, 16.803], [1.231, 4.909, 15.818], [6.348, 3.246, 15.81], [6.46, 5.188, 16.725], [8.747, 5.138, 22.709], [6.766, 6.088, 19.16], [1.291, 3.436, 20.205], [4.837, 3.664, 14.797], [2.138, 6.921, 20.06], [3.051, 5.071, 22.769], [0.539, 3.283, 24.149], [8.613, 3.526, 18.285], [8.41, 8.437, 23.114], [9.923, 1.318, 24.436], [7.6, 6.906, 17.321], [2.5, 4.977, 20.651], [8.678, 0.966, 16.883], [7.407, 10.231, 23.112], [5.071, 5.079, 18.182], [9.944, 5.108, 24.489], [6.787, 1.185, 18.944], [5.424, 8.286, 22.331], [7.437, 6.91, 21.986], [3.433, 8.203, 20.823], [3.969, 6.661, 23.829], [4.335, 10.418, 23.016], [1.698, 10.007, 19.014], [4.104, 0.561, 17.643], [8.73, 5.061, 19.532], [9.142, 5.834, 16.266], [6.013, 7.992, 17.363], [0.715, 10.168, 24.042], [6.08, 1.154, 15.836], [2.056, 6.961, 13.983], [4.221, 9.379, 15.642], [6.669, 9.973, 17.418], [3.371, 8.797, 13.784], [10.105, 3.509, 16.591], [0.309, 7.806, 12.021], [0.73, 6.341, 12.909], [4.289, 0.495, 13.666], [9.164, 9.806, 14.709], [8.56, 8.98, 12.87], [8.261, 3.837, 15.018], [0.289, 2.011, 18.336], [6.19, 9.243, 20.081], [4.114, 6.552, 19.22], [1.607, 8.46, 10.253], [4.332, 0.612, 15.595], [9.473, 10.068, 19.303], [5.19, 3.148, 17.435], [3.376, 5.344, 16.953], [3.246, 5.089, 14.563]]}, "structure_after_r2SCAN": {"cell_angstrom": [10.5, 10.5, 30.0], "elements": "O O Si Si Si O O O Si O O Si O O Si O Si O Si Si O O O O O Si O Si O O O O Si O Si Si O O Si O O O O Si O O O O O O Si O O Si O O O O O O Si O Si O Si Si O O O Si Si O O O O O O O Hf O O Hf O Hf O Hf Hf O Hf O Hf Hf O O Hf O O O Hf O O O O O O Hf O O Hf O O Hf O O Hf O Hf O Hf O Hf Hf Hf O Hf O Hf O O O Hf O O O O O O O O O Hf O O Hf O O O Y Y Y O Ti O O Y O O O O Y Ti O O O Y", "tags": "111000111001100110111010000111100000001000100111101011110011111010111000221111211121221112211211222122211221112111112111122122111212121122111112111111111111111111111", "positions_angstrom": [[6.339, 8.578, 10.2], [1.916, 9.907, 13.954], [5.515, 3.28, 12.139], [5.177, 0.056, 7.146], [10.236, 8.836, 7.532], [8.065, 0.122, 8.845], [6.405, 4.532, 12.652], [0.34, 1.225, 15.284], [5.738, 0.372, 12.665], [1.141, 4.42, 7.926], [4.697, 5.555, 5.966], [2.339, 3.083, 12.157], [9.898, 5.515, 13.717], [2.021, 5.082, 5.561], [1.091, 3.98, 6.359], [5.44, 6.085, 10.455], [6.725, 7.067, 10.492], [6.965, 6.523, 7.109], [9.39, 0.051, 9.796], [4.858, 4.735, 9.744], [1.219, 6.378, 9.709], [5.476, 10.496, 8.709], [7.986, 6.71, 9.538], [4.266, 1.364, 6.747], [8.49, 2.088, 7.116], [3.159, 6.142, 6.091], [2.283, 10.496, 5.776], [5.044, 9.559, 9.984], [1.833, 6.662, 18.054], [2.009, 2.542, 10.679], [7.21, 6.986, 12.091], [9.384, 10.019, 6.736], [2.674, 8.983, 6.289], [4.204, 9.258, 6.867], [2.622, 1.268, 6.759], [8.585, 3.684, 6.773], [8.774, 4.814, 7.953], [2.877, 6.382, 7.678], [1.48, 1.229, 9.823], [6.706, 0.15, 6.54], [2.934, 7.616, 5.407], [1.292, 8.655, 7.121], [6.79, 9.763, 13.089], [8.154, 0.487, 7.267], [1.854, 2.555, 6.181], [9.118, 10.179, 11.295], [3.259, 4.73, 9.621], [1.869, 2.097, 13.367], [5.403, 3.432, 10.534], [9.471, 7.399, 7.339], [8.821, 5.145, 14.853], [7.084, 4.106, 6.182], [1.323, 4.186, 18.401], [10.048, -0.137, 15.947], [5.012, 0.069, 11.253], [3.721, 8.659, 9.988], [10.009, 3.853, 5.926], [5.543, 4.683, 8.329], [1.748, 4.555, 12.494], [10.355, 1.344, 9.537], [2.103, 5.173, 17.354], [7.507, 6.067, 14.476], [1.772, 0.901, 14.457], [2.164, 1.002, 8.319], [6.437, 6.038, 13.238], [2.068, 5.464, 8.742], [3.92, 3.394, 12.566], [1.709, -0.024, 10.745], [6.253, 1.928, 12.601], [8.352, 6.4, 7.972], [6.032, 5.204, 6.856], [10.206, 9.215, 9.113], [9.724, 2.836, 23.071], [2.219, 9.696, 22.452], [9.838, 1.157, 20.958], [9.534, 6.486, 18.844], [8.93, 8.368, 17.242], [2.8, 1.165, 15.759], [3.661, 8.097, 22.9], [0.924, 7.846, 20.346], [10.534, 4.335, 20.859], [9.125, 1.145, 19.036], [10.303, 8.18, 24.715], [6.233, 3.29, 21.854], [2.249, 1.101, 24.377], [3.43, 1.06, 22.714], [10.687, 8.201, 18.342], [8.012, 3.985, 21.178], [5.113, 1.554, 19.087], [4.478, 2.878, 22.866], [9.036, 0.917, 22.866], [0.905, 9.99, 20.784], [3.109, 2.131, 18.977], [7.16, 4.252, 23.611], [6.21, 10.028, 21.838], [5.589, 3.394, 19.931], [10.115, 6.53, 22.829], [7.562, 7.243, 24.642], [6.286, 6.116, 23.69], [2.052, 1.17, 21.077], [10.23, 9.671, 22.575], [1.854, 3.052, 22.577], [2.33, 8.148, 24.53], [7.17, 1.472, 22.146], [4.97, 6.526, 13.688], [0.976, 6.423, 24.29], [2.073, 6.312, 22.592], [4.876, 0.866, 20.996], [5.871, 6.974, 20.58], [5.348, 5.259, 21.898], [2.242, 4.527, 24.6], [2.29, 0.618, 17.834], [0.76, 9.678, 16.828], [1.522, 4.639, 15.907], [6.618, 2.996, 15.873], [6.777, 4.872, 16.852], [9.069, 4.74, 22.831], [7.07, 5.758, 19.279], [1.626, 3.053, 20.314], [5.17, 3.538, 14.834], [2.461, 6.534, 20.165], [3.373, 4.673, 22.891], [0.861, 2.885, 24.271], [8.95, 3.2, 18.395], [8.732, 8.039, 23.237], [10.245, 0.92, 24.558], [7.916, 6.597, 17.46], [2.826, 4.589, 20.774], [8.998, 0.622, 16.971], [7.729, 9.833, 23.234], [5.383, 4.718, 18.294], [10.266, 4.71, 24.612], [7.112, 0.802, 18.952], [5.746, 7.888, 22.453], [7.762, 6.518, 22.113], [3.745, 7.812, 20.952], [4.291, 6.263, 23.952], [4.657, 10.02, 23.138], [1.99, 9.665, 19.072], [4.393, 0.251, 17.669], [9.039, 4.72, 19.654], [9.374, 5.563, 16.306], [6.364, 7.723, 17.392], [1.037, 9.77, 24.164], [6.364, 0.896, 15.83], [2.274, 6.769, 14.006], [4.516, 9.098, 15.633], [7.065, 9.693, 17.315], [3.628, 8.57, 13.804], [10.402, 3.225, 16.672], [0.392, 7.668, 12.123], [0.91, 6.185, 12.965], [4.49, 0.335, 13.735], [9.362, 9.555, 14.769], [8.737, 8.872, 12.866], [8.531, 3.54, 15.079], [0.595, 1.675, 18.386], [6.545, 8.846, 20.251], [4.423, 6.179, 19.33], [1.587, 8.414, 10.315], [4.617, 0.343, 15.655], [9.828, 9.721, 19.376], [5.468, 2.81, 17.503], [3.704, 5.014, 17.024], [3.498, 4.879, 14.607]]}, "run_times": ["melt and quench of 2 cells with the learned potential PET-MAD, 64 runs (165 atoms): 2,120 to 9,281 s each on 4 vCPUs (AMD EPYC, Intel Xeon).", "r²SCAN relaxation, 128 runs (165 atoms): 113 to 1,138 s each on 16 vCPUs (AMD EPYC, Intel Xeon).", "HSE06 single point, 4 runs (165 atoms): 720 to 931 s each on 16 vCPUs (Intel Xeon)."]}